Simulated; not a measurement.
{"formula": "TiRuTe", "space_group": "F-43m", "property": "band gap", "method": {"name": "HSE06, without phonons or spin–orbit coupling, but for the values that name the coupling", "program": "dft"}, "notes": ["The change that spin–orbit coupling makes to the gap is from HSE06 made self-consistent with it."], "structure": {"cell": {"a": 6.103}, "sites": [["Ti", "4a", 0, 0, 0], ["Ru", "4c", 0.25, 0.25, 0.25], ["Te", "4b", 0.5, 0.5, 0.5]], "relaxed_in": "r²SCAN", "starting_structure": "a calculated one from the Open Quantum Materials Database"}, "values": {"band_gap_eV": 1.67, "gap_type": "indirect", "valence_top_at": "Γ", "conduction_bottom_at": "X", "least_direct_gap_eV": 1.96, "least_direct_gap_at": "Γ", "band_gap_with_spin_orbit_eV": 1.63, "least_direct_gap_with_spin_orbit_eV": 1.93}, "ground_state": {"method": "r²SCAN", "program": "dft", "energy_above_hull_meV_per_atom": 40, "band_gap_eV": 1.02, "band_gap_with_spin_orbit_eV": 0.98, "magnetic_order": "none"}, "notes_on_the_results": {"on_the_method": {"known_error": "In our tests on 13 compounds of Ru, Rh or Os without moments, to which it gave under 2.3 eV, HSE06's gap was always wider than the measured one, by 0.35 eV on average."}}, "run_times": {"this_property": ["HSE06 single point with band energies (3 atoms, 7×7×7 k-mesh, bands at 4 k-points): 14 s on 16 vCPUs (AMD EPYC).", "HSE06 single point (3 atoms, 4×4×4 k-mesh): 6 s on 16 vCPUs (AMD EPYC).", "HSE06+SOC single point (3 atoms, 4×4×4 k-mesh): 14 s on 16 vCPUs (AMD EPYC).", "Together these used 9.1 vCPU-minutes."]}}